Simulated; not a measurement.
{"formula": "Ca2Ir3Ge5", "space_group": "Ibam", "property": "optical response and colour of a metal", "method": {"name": "r²SCAN", "program": "dft", "known_error": "In our tests on 21 metals, its reflectance near 633 nm missed the measured one by 4 percentage points in the median, but by 19 to 28 in copper, TiN and AuAl₂, and in an earlier test by 38 in VN."}, "notes": ["The spectrum is that of independent particles, without local fields or spin–orbit coupling. The free electrons' damping isn't calculated, but taken as 0.1 eV. The transitions between bands are smeared by 0.1 eV, and their lifetimes, which would smooth peaks and dips, are left out.", "A reflectance is a flat surface's at normal incidence, and the colour is that of its mirror reflection in daylight. They and ε are means over polarisations. The film is free-standing and has that mean ε, and the sunlight is AM1.5G. The sphere is far smaller than the wavelength, and a value for a range is a mean over photon energy.", "The lowest plasmon is taken as the first energy at which ε₁ rises through zero with an ε₂ under 2, or under 5 if that zero is sharp. The strongest peak of energy loss can lie far higher. Over 8 eV ε₁ often grazes zero, so the plasmon can be many eV wide, and another zero could have counted. Its energy hasn't been tested against measurement."], "values": {"unscreened_plasma_energy_of_free_electrons_eV": 2.73, "least_unscreened_plasma_energy_over_polarisations_eV": 2.6, "polarisation_of_plasmon_and_onset": "along c", "lowest_plasmon_eV": 16.91, "interband_onset_eV": null, "reflectance_percent": {"450 nm": 41, "550 nm": 43, "633 nm": 46, "650 nm": 48}, "permittivity_at_633_nm": {"ε1": 2.2, "ε2": 14}, "interband_ε2": {"0.5 eV": 58, "0.75 eV": 32, "1 eV": 24, "1.25 eV": 19, "1.5 eV": 20, "2 eV": 14, "3 eV": 12, "5 eV": 11}, "colour_CIELAB": {"L*": 72, "a*": 2, "b*": 3, "C*": 3}, "sunlight_absorbed_by_an_opaque_piece_percent": 50, "daylight_through_a_10_nm_film_percent": 32, "width_of_hyperbolic_range_eV": 0.0, "absorption_of_a_small_sphere_in_water_um2_per_um3": {"400 to 700 nm": 16, "700 to 1350 nm": 6.5}, "mean_interband_ε2_from_800_to_2500_nm": 27}, "structure": {"cell": {"a": 10.086, "b": 12.151, "c": 5.906}, "sites": [["Ca", "8j", 0.229, 0.3635, 0], ["Ir", "4a", 0, 0, 0.25], ["Ir", "8j", 0.1042, 0.6424, 0], ["Ge", "4b", 0.5, 0, 0.25], ["Ge", "8g", 0, 0.2182, 0.25], ["Ge", "8j", 0.1658, 0.0958, 0]], "relaxed_in": "r²SCAN", "starting_structure": "a calculated one from the Alexandria database"}, "ground_state": {"method": "r²SCAN", "program": "dft", "energy_above_hull_meV_per_atom": 3, "magnetic_order": "none"}, "notes_on_the_results": {"notes": ["The free electrons' plasma energy is 2.73 eV (2.6 along a, 2.6 along b and 2.9 along c). The plasmon is given for light polarised along c, where the crystal conducts best. That polarisation's ε₁ first rises through zero at 1.31 eV, but with an ε₂ of 13 that is too damped to count as a plasmon. The lowest zero that is sharp, or has little loss, is the plasmon at 16.91 eV.", "For light polarised along c, the ε₂ of the transitions between bands is already over 1 at 0.3 eV, the lowest energy that is looked at, so no onset is given. A clear window, in which it stays under 1 just above the plasmon, is looked for only where the plasmon lies under 5 eV.", "At 633 nm, by axis, ε is −1.8 + 14i along a, 5.3 + 17i along b and 3.1 + 12i along c. Depending on the polarisation, it reflects 50% along a, 47% along b and 42% along c, a contrast of 9 points by the unrounded values.", "The absorption of a small sphere of it in water has no strong, clear peak between 0.5 and 5 eV, but rises to 45 μm² per μm³ by 5 eV. The sphere's plasmon needs ε₁ near −3.5 and a small ε₂.", "From 6.00 eV to 6.75 eV, ε₁ is negative for one polarisation and positive for another, and that is the widest of several such stretches. But to count as hyperbolic it has to be larger in size than ε₂ in both, and no such range is 0.05 eV wide. Within that stretch it comes nearest at 6.28 eV, where ε is 0.29 + 7.8i along a, −0.66 + 9.2i along b and 0.62 + 8.2i along c."]}, "run_times": {"this_property": ["r²SCAN single point with independent-particle optics (20 atoms, 192 k-points, 96-point k-mesh for the optics, 298 bands, k·p interpolation between the k-points): 83 s on 16 vCPUs (Intel Xeon)."]}}